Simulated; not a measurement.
{"material": "amorphous SiO₂/largely crystalline HfO₂ with an oxide layer of 75% Ba and 25% Ti", "family": "dipole layers between amorphous silica and largely crystalline hafnia", "design": {"dopant": "Ba", "codopant": "Ti", "share": 25}, "added_cations_1e14_per_cm2": {"Ba": 5.44, "Ti": 1.81}, "method": "Learned potentials made this structure. NEP89 quenched the two films, and PET-MAD relaxed them, and then, with every mass set to 25 u, melted the middle of the stack at 5000 K, held it at 3200 K for 4.5 ps, cooled it to 1400 K in 9 ps and then to 100 K, and relaxed it. r²SCAN at 500 eV (PAW, Γ point, dipole correction) then relaxed it for up to 12 steps, towards 0.12 eV/Å. Atoms tagged 0 stayed where the potentials put them, and those tagged 2 moved as one body. The undoped stacks' and crystalline oxides' values were calculated beforehand in the DFT code, with the same PAW files. A threshold shift is the vacuum step of a blank, which is the same stack with a layer of HfO₂, less this stack's.", "check_against_measurements": "This method missed its check: for six elements, differences between mean shifts were 0.32 V off, where 0.25 was allowed and predicting no change gives 0.44. That supports a large change's direction, and not its size. The other quantities are unchecked. No measured shift was compared for Ba. Measured with Ti alone, in other stacks: about +0.25 V for 1 nm of its oxide (Maeng et al., Applied Physics Letters 96, 082905, 2010).", "limits": "There is no silicon channel, gate metal or fixed charge, and the layer was put at the interface by hand. The potentials have no explicit long-range electrostatics. PET-MAD's energies favour large dipoles more than r²SCAN's do, so it probably exaggerates differences between layers. The slab's free faces can set its gap. The melt's height is fixed by an assumed volume for each oxide, which the added thickness mostly repeats.", "note": "This is one small glass. Its step scatters from glass to glass by 0.6 to 1.2 V, depending on the layer, so only the mean of many is a prediction. A state's shares are as the DFT code divides it among the atoms, and another division would give other shares.", "zero_of_the_shifts": "The blank only adds HfO₂ to HfO₂, which should shift nothing, yet its vacuum step lies 0.26 ± 0.05 V from that of the stack with no layer, for an unknown cause. So the zero of these shifts is unsure by about that much, and those from the blank were mostly more negative than the measured ones.", "threshold_shift_of_all_cells_V": {"mean": -1.033, "standard_error": 0.081, "cells": 127, "mean_from_the_stack_with_no_layer": -0.768}, "r2SCAN": {"vacuum_step_hafnia_less_silica_eV": -1.135, "slab_gap_eV": 3.466, "highest_filled_state_shares": {"Si": 0.0, "O": 0.95, "Hf": 0.05, "Ti": 0.0, "Ba": 0.0}, "lowest_empty_state_shares": {"Si": 0.01, "O": 0.21, "Hf": 0.03, "Ti": 0.75, "Ba": 0.01}, "threshold_shift_V": -0.798, "largest_force_left_eV_per_angstrom": 0.066, "dopants": {"Ba": {"effective_coordination_number": 5.58, "oxygen_bond_angstrom": 2.749, "share_of_its_oxygens_on_Si": 0.47, "share_of_its_oxygens_on_Hf": 0.56}, "Ti": {"effective_coordination_number": 4.25, "oxygen_bond_angstrom": 1.876, "share_of_its_oxygens_on_Si": 0.12, "share_of_its_oxygens_on_Hf": 0.75}}, "Si_O_Si_bridges": 45, "oxygens_on_one_Si": 7, "O_O_bonds": 0}, "structure_from_the_learned_potentials": {"cell_angstrom": [10.5, 10.5, 30.0], "elements": "Si O O O O Si Si O O O Si O Si O O Si Si O Si Si O O O O O O O Si O O Si O O O O O O O Si O Si Si O O Si O Si O O O O Si O O O O Si O O O Si O O Si O O Si O O Si Si Si O Hf Hf O O O O O O O O Hf O Hf O O O O O Hf O Hf O Hf O O O O O Hf Hf O O Hf Hf O O O O O Hf Hf O O O O Hf Hf O O O O Hf Hf O O O O Hf Hf O O Hf Hf O Hf Hf O O O Hf O Ti Ba Ba Ba O Ba O Ba O O O Ba O O O O Ti O", "tags": "000001011011011100101010101100101100001101100101011011011110000110100100221222121111112221212121122121112212111222111122122112111222222112212211111111111111111111", "positions_angstrom": [[2.89, 8.423, 6.057], [7.888, 6.806, 6.405], [8.286, 2.009, 7.383], [9.665, 8.575, 5.909], [4.387, 8.602, 5.481], [0.045, 2.716, 13.089], [6.776, 9.222, 8.938], [4.361, 3.826, 9.795], [8.747, 5.704, 13.47], [8.072, 8.752, 8.074], [0.61, 8.749, 11.328], [9.19, 3.36, 9.864], [1.938, 3.24, 7.124], [7.134, 0.177, 9.498], [6.445, 3.496, 17.903], [9.259, 4.954, 10.038], [1.843, 8.073, 8.598], [3.144, 2.26, 6.644], [8.644, 6.701, 12.196], [1.388, 6.0, 6.599], [5.987, 2.049, 10.849], [4.971, 0.527, 5.892], [1.558, 8.853, 12.731], [1.742, 9.541, 5.7], [9.018, 3.05, 13.526], [8.966, 5.626, 8.593], [8.141, 5.721, 10.978], [8.075, 4.299, 14.054], [0.643, 9.047, 8.057], [0.4, 2.81, 6.82], [9.816, 1.878, 10.349], [2.182, 4.626, 6.361], [2.732, 7.766, 14.996], [0.858, 4.104, 13.265], [7.006, 9.18, 5.646], [5.868, 2.868, 6.336], [1.496, 6.551, 8.13], [10.315, 5.756, 6.301], [1.559, 7.591, 13.82], [6.379, 8.293, 10.186], [8.16, 8.385, 6.48], [7.078, 0.851, 10.94], [8.548, 1.341, 11.253], [10.125, 0.452, 6.429], [8.85, 5.644, 6.97], [2.953, 1.798, 10.647], [0.329, 9.528, 6.519], [1.724, 8.177, 10.216], [4.987, 1.571, 8.395], [2.513, 4.42, 11.224], [7.423, 7.751, 12.522], [9.874, 1.693, 7.401], [10.477, 10.15, 11.106], [4.8, 8.269, 12.309], [2.157, 7.042, 5.621], [3.109, 5.663, 17.123], [6.236, 8.621, 11.798], [0.13, 5.278, 10.891], [6.591, 10.239, 12.044], [5.635, 9.435, 7.811], [4.702, 1.822, 6.803], [6.578, 3.609, 8.697], [3.113, 8.473, 7.674], [1.275, 5.063, 12.032], [0.332, 2.331, 11.528], [1.97, 3.516, 8.709], [2.825, 3.258, 10.092], [10.328, 1.296, 8.886], [8.047, 4.34, 6.506], [5.466, 2.713, 9.446], [7.188, 3.207, 7.228], [5.518, 9.542, 6.198], [3.47, 2.102, 22.691], [10.469, 0.632, 24.084], [8.333, 7.232, 19.597], [6.965, 2.102, 22.695], [5.214, 4.59, 24.461], [5.22, 7.031, 24.512], [0.576, 2.501, 17.849], [5.221, 9.839, 24.457], [4.215, 5.286, 14.552], [5.162, 3.307, 20.829], [8.551, 8.91, 20.886], [3.446, 9.535, 20.161], [3.431, 9.18, 18.219], [10.38, 4.372, 20.279], [10.466, 4.63, 22.504], [10.464, 7.353, 22.698], [10.474, 9.881, 22.5], [9.986, 0.648, 19.444], [1.722, 9.836, 24.455], [3.367, 2.159, 20.358], [3.466, 4.631, 22.505], [0.841, 1.456, 16.042], [10.467, 2.105, 22.698], [7.002, 3.566, 19.948], [2.164, 0.581, 20.191], [3.467, 7.351, 22.701], [8.715, 4.59, 24.459], [6.021, 5.961, 16.63], [6.971, 7.349, 22.692], [9.105, 1.851, 18.227], [6.823, 7.971, 16.874], [0.937, 5.126, 18.738], [1.721, 1.778, 24.507], [3.47, 0.632, 24.082], [3.357, 9.481, 16.217], [8.713, 7.034, 24.519], [2.256, 2.922, 15.915], [3.53, 3.083, 18.633], [8.766, 3.239, 20.916], [3.473, 9.876, 22.5], [6.968, 5.883, 24.088], [8.716, 3.22, 22.986], [6.947, 8.84, 18.741], [7.908, 8.826, 15.663], [8.335, 6.647, 17.617], [6.859, 5.579, 19.573], [6.966, 0.634, 24.086], [8.717, 8.47, 22.983], [5.191, 8.552, 20.827], [1.715, 4.586, 24.46], [8.721, 9.842, 24.452], [10.024, 8.27, 18.982], [2.09, 3.908, 17.638], [1.716, 8.467, 22.983], [9.486, 6.053, 20.56], [1.794, 8.504, 20.824], [1.429, 10.108, 16.26], [5.215, 1.783, 24.514], [5.216, 3.222, 22.986], [5.22, 8.468, 22.985], [1.711, 7.028, 24.513], [6.968, 9.879, 22.503], [10.462, 5.882, 24.089], [6.682, 10.143, 20.3], [1.725, 3.353, 20.853], [1.718, 3.22, 22.984], [3.464, 5.881, 24.091], [8.181, 4.363, 15.709], [8.715, 1.782, 24.513], [6.968, 4.627, 22.504], [0.054, 9.574, 20.345], [4.847, 0.588, 20.227], [7.483, 4.886, 17.319], [5.001, 2.888, 15.639], [3.447, 0.194, 12.454], [4.24, 5.88, 20.207], [6.563, 4.041, 13.639], [0.462, 7.203, 16.987], [9.343, 1.206, 16.388], [4.976, 5.502, 12.138], [9.915, 7.646, 11.779], [7.369, 1.373, 19.444], [0.15, 7.6, 14.531], [9.241, 9.846, 13.908], [0.57, 1.502, 14.014], [1.9, 6.354, 12.785], [4.972, 8.197, 16.093], [4.06, 0.468, 15.246], [4.221, 6.377, 15.863], [8.844, 3.891, 18.57]]}, "structure_after_r2SCAN": {"cell_angstrom": [10.5, 10.5, 30.0], "elements": "Si O O O O Si Si O O O Si O Si O O Si Si O Si Si O O O O O O O Si O O Si O O O O O O O Si O Si Si O O Si O Si O O O O Si O O O O Si O O O Si O O Si O O Si O O Si Si Si O Hf Hf O O O O O O O O Hf O Hf O O O O O Hf O Hf O Hf O O O O O Hf Hf O O Hf Hf O O O O O Hf Hf O O O O Hf Hf O O O O Hf Hf O O O O Hf Hf O O Hf Hf O Hf Hf O O O Hf O Ti Ba Ba Ba O Ba O Ba O O O Ba O O O O Ti O", "tags": "000001011011011100101010101100101100001101100101011011011110000110100100221222121111112221212121122121112212111222111122122112111222222112212211111111111111111111", "positions_angstrom": [[2.89, 8.423, 6.057], [7.888, 6.806, 6.405], [8.286, 2.009, 7.383], [9.665, 8.575, 5.909], [4.387, 8.602, 5.481], [0.119, 2.858, 13.042], [6.776, 9.222, 8.938], [4.372, 3.894, 9.73], [8.89, 5.867, 13.348], [8.072, 8.752, 8.074], [0.537, 8.958, 11.185], [9.196, 3.299, 9.94], [1.938, 3.24, 7.124], [7.157, 0.175, 9.512], [6.441, 3.798, 17.711], [9.225, 4.895, 10.031], [1.843, 8.073, 8.598], [3.144, 2.26, 6.644], [8.65, 6.822, 12.062], [1.388, 6.0, 6.599], [5.979, 2.083, 10.833], [4.971, 0.527, 5.892], [1.419, 9.113, 12.6], [1.742, 9.541, 5.7], [9.097, 3.224, 13.458], [8.966, 5.626, 8.593], [8.109, 5.765, 10.924], [8.162, 4.492, 13.94], [0.643, 9.047, 8.057], [0.4, 2.81, 6.82], [9.893, 1.673, 10.43], [2.182, 4.626, 6.361], [2.659, 8.032, 14.798], [0.974, 4.221, 13.186], [7.006, 9.18, 5.646], [5.868, 2.868, 6.336], [1.496, 6.551, 8.13], [10.315, 5.756, 6.301], [1.449, 7.84, 13.681], [6.331, 8.316, 10.184], [8.16, 8.385, 6.48], [7.066, 0.884, 10.938], [8.53, 1.323, 11.349], [10.125, 0.452, 6.429], [8.85, 5.644, 6.97], [2.994, 1.979, 10.751], [0.329, 9.528, 6.519], [1.702, 8.297, 10.194], [4.987, 1.571, 8.395], [2.527, 4.653, 11.11], [7.393, 7.798, 12.474], [9.874, 1.693, 7.401], [10.477, 10.404, 10.891], [4.759, 8.309, 12.306], [2.157, 7.042, 5.621], [3.106, 5.916, 16.886], [6.192, 8.672, 11.795], [0.078, 5.368, 10.865], [6.517, 10.288, 12.031], [5.635, 9.435, 7.811], [4.702, 1.822, 6.803], [6.578, 3.609, 8.697], [3.113, 8.473, 7.674], [1.271, 5.226, 11.954], [0.381, 2.368, 11.526], [1.97, 3.516, 8.709], [2.83, 3.392, 10.091], [10.328, 1.296, 8.886], [8.047, 4.34, 6.506], [5.448, 2.736, 9.432], [7.188, 3.207, 7.228], [5.518, 9.542, 6.198], [3.441, 2.43, 22.475], [10.44, 0.959, 23.868], [8.298, 7.573, 19.379], [6.936, 2.429, 22.48], [5.186, 4.916, 24.245], [5.192, 7.358, 24.296], [0.539, 2.823, 17.71], [5.192, 10.166, 24.242], [4.192, 5.492, 14.312], [5.128, 3.642, 20.618], [8.518, 9.237, 20.669], [3.431, 9.848, 19.982], [3.47, 9.426, 18.059], [10.351, 4.704, 20.068], [10.438, 4.957, 22.288], [10.435, 7.68, 22.483], [10.446, 10.208, 22.284], [9.932, 0.993, 19.28], [1.693, 10.163, 24.239], [3.344, 2.462, 20.16], [3.438, 4.958, 22.29], [0.86, 1.654, 15.993], [10.438, 2.432, 22.482], [6.965, 3.9, 19.754], [2.137, 0.889, 19.936], [3.439, 7.678, 22.486], [8.686, 4.917, 24.244], [6.009, 6.21, 16.363], [6.943, 7.676, 22.477], [9.055, 2.184, 18.052], [6.758, 8.259, 16.683], [0.982, 5.462, 18.579], [1.693, 2.105, 24.292], [3.441, 0.959, 23.867], [3.321, 9.694, 16.068], [8.685, 7.361, 24.303], [2.256, 3.136, 15.785], [3.521, 3.381, 18.433], [8.736, 3.567, 20.705], [3.445, 10.203, 22.285], [6.939, 6.21, 23.872], [8.687, 3.547, 22.77], [6.899, 9.159, 18.526], [7.694, 9.247, 15.463], [8.3, 6.986, 17.395], [6.814, 5.908, 19.326], [6.938, 0.961, 23.871], [8.688, 8.796, 22.768], [5.179, 8.873, 20.623], [1.686, 4.913, 24.244], [8.693, 10.17, 24.236], [9.99, 8.618, 18.768], [2.068, 4.186, 17.454], [1.688, 8.794, 22.768], [9.444, 6.38, 20.327], [1.773, 8.815, 20.614], [1.395, 10.288, 16.222], [5.186, 2.11, 24.298], [5.188, 3.549, 22.77], [5.192, 8.795, 22.769], [1.682, 7.355, 24.298], [6.939, 10.206, 22.287], [10.434, 6.209, 23.874], [6.659, 10.457, 20.094], [1.712, 3.663, 20.643], [1.69, 3.547, 22.768], [3.436, 6.208, 23.875], [8.252, 4.608, 15.581], [8.687, 2.109, 24.297], [6.94, 4.954, 22.289], [0.037, 9.912, 20.132], [4.824, 0.911, 20.051], [7.47, 5.203, 17.134], [4.989, 3.141, 15.498], [3.483, 0.29, 12.456], [4.12, 6.176, 19.974], [6.653, 4.241, 13.505], [0.48, 7.476, 16.86], [9.351, 1.441, 16.261], [5.106, 5.584, 11.938], [9.807, 7.892, 11.557], [7.325, 1.704, 19.247], [0.051, 7.89, 14.412], [9.189, 10.14, 13.84], [0.613, 1.649, 13.987], [1.753, 6.586, 12.675], [4.911, 8.42, 15.889], [3.992, 0.699, 15.111], [4.206, 6.609, 15.611], [8.833, 4.236, 18.383]]}, "run_times": ["melt and quench of 2 cells with the learned potential PET-MAD, 64 runs (162 atoms): 2,388 to 5,431 s each on 4 vCPUs (AMD EPYC, Intel Xeon).", "r²SCAN relaxation, 127 runs (162 atoms): 102 to 823 s each on 16 vCPUs (AMD EPYC, Intel Xeon).", "HSE06 single point, 4 runs (162 atoms): 502 to 1,070 s each on 16 vCPUs (AMD EPYC, Intel Xeon)."]}